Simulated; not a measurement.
{"formula": "Li2NpSnCl8", "space_group": "P-1", "property": "refractive index and optical absorption", "method": {"name": "r²SCAN+rVV10 by independent particles, moved to HSE06's gap, without excitons, local fields, phonons or spin–orbit coupling", "program": "dft", "known_error": "We have no test on magnets, and in our tests on 54 other crystals with direct gaps over 1.2 eV, it missed the refractive index measured below the gap by 3% on average."}, "notes": ["In a magnet one shift for all transitions is crude, and those within an ion's own shell, which colour many such crystals, are missing. With Np, spin–orbit coupling could lower the edge by anything from almost nothing to about 1.2 eV, and no value from this spectrum is corrected for that. If p, d or f levels of Np form a band edge, spin–orbit coupling mixes them, which can brighten a weak or forbidden transition, though not one that parity forbids, and can shrink the spread between polarisations. r²SCAN+rVV10 misplaces the f levels of Np, so the transitions from or to them are unreliable.", "Spin–orbit coupling, which is left out, splits a partly filled f shell, and may change the gap and this spectrum markedly.", "The onsets share the error of HSE06's gap. We have no test on such magnets, and in our tests on four magnetic dioxides of actinides HSE06 missed the measured gap by 0.3 eV on average.", "Coordinates of k are in the reciprocal axes of the conventional cell.", "The remaining notes are on the crystal's structure and ground state.", "A partly filled 5f shell has several states in r²SCAN, and a calculation can end in one that is up to 0.1 eV per atom above the lowest, with another gap and another ranking of the magnetic orders.", "The ground state's moments on neptunium are the spins alone, without the orbital moments that spin–orbit coupling brings. The real moments on neptunium, and their order, may be quite different, or they may vanish.", "r²SCAN puts the filled 5f levels of neptunium too high and the empty ones too low, so the real gap may be much wider than r²SCAN's, as it was by 1.5 to 2 eV in our tests of three dioxides.", "r²SCAN+rVV10 can choose the wrong magnetic order, or give one to a crystal that really has none."], "caution": "Some of these results are doubtful; see the notes after them.", "values": {"refractive_index_at_long_wavelengths": 1.87, "electronic_permittivity": 3.51, "refractive_index_at_589_nm": 1.96, "refractive_index_at_589_nm_by_polarisation": {"at 29° from b": 1.85, "at 31° from a": 1.96, "at 6° from c": 2.05}, "birefringence_at_long_wavelengths": 0.126, "birefringence_at_589_nm": 0.196, "abbe_number": null, "onset_of_direct_absorption_at_1_per_μm_eV": 2.38, "onset_above_band_gap_eV": 0.15, "onset_of_direct_absorption_at_10_per_μm_eV": 4.81, "direct_absorption_at_589_nm_per_μm": 0, "efficiency_of_an_ideal_solar_cell_0.5_μm_thick_by_direct_absorption_percent": 11.6}, "structure": {"cell": {"a": 6.309, "b": 6.475, "c": 8.396, "alpha": 72.03, "beta": 90.11, "gamma": 78.75}, "sites": [["Li", "2i", 0.4574, 0.3552, 0.6757], ["Np", "1a", 0, 0, 0], ["Sn", "1b", 0, 0, 0.5], ["Cl", "2i", 0.1173, 0.2315, 0.1759], ["Cl", "2i", 0.1007, 0.2592, 0.707], ["Cl", "2i", 0.3815, 0.751, 0.0491], ["Cl", "2i", 0.4117, 0.7385, 0.5583]], "relaxed_in": "r²SCAN+rVV10", "starting_structure": "a calculated one from the Alexandria database"}, "ground_state": {"method": "r²SCAN+rVV10", "program": "dft", "energy_above_hull_meV_per_atom": 84, "magnetic_order": "ferromagnetic", "kind_of_order_is_decided_in_this_method": false}, "notes_on_the_results": {"notes": ["Every transition is moved up by 1.06 eV, which makes the least direct gap 2.24 eV, as in HSE06. That is also its band gap, to within 0.02 eV.", "The transition across r²SCAN+rVV10's least direct gap, at the zone-boundary point k = (0.5, 0, −0.5), is forbidden or nearly so: its Kane energy 2|p|²/m is under 0.01 eV. The first transition at that point whose mean Kane energy is 1 eV or more lies 2.55 eV higher.", "Some polarisation reaches 1 per μm at 2.34 eV, but from 3.20 to 3.50 eV none does, and only at 3.79 eV do they all. The first polarisation lies at 13° from c and the last nearly perpendicular to the ac plane, 81° apart. In between, the strongest absorption falls back to 0.01 per μm, at 3.38 eV.", "Up to 9 eV, the mean ε₂, smoothed by 0.1 eV, has peaks of 0.48 at 2.6 eV, 2.4 at 5.4 eV, 5.4 at 6.2 eV and 3.7 at 8.1 eV.", "The mean index rises by 0.0600 from 656 to 486 nm, for an Abbe number of 15.9, which doesn't count, since the crystal absorbs at or near those wavelengths.", "Sunlight (AM1.5G) offers 10.1 mA/cm² above the band gap of 2.23 eV, of which a film 500 nm thick on a mirror, with no reflection at its front, absorbs 6.5. With only the radiative loss of a perfect absorber with that gap, a film's efficiency would be 11.6%.", "A weaker band lies below the main absorption, and the onset at 1 per μm may be either's.", "The remaining notes are on the crystal's structure and ground state.", "The magnetic order is undecided, since the lowest states are too close to rank with confidence.", "The gap depends on the order: in r²SCAN+rVV10 and on the same k-points, another state, with opposed spins and no net moment, has a gap that is 0.07 eV wider."]}, "run_times": {"this_property": ["HSE06 single point with band energies, 2 runs (12 atoms, 24 k-points, bands at 4 k-points, spin-polarised): 3.1 to 7.5 min each on 16 vCPUs (Intel Xeon).", "PBEsol+U single point, 2 runs (12 atoms, 12 k-points, spin-polarised): 21 s to 1.9 min each on 4 vCPUs (Intel Xeon).", "PBEsol+U search for the lowest filling of the orbitals (12 atoms, 12 k-points, spin-polarised, light settings): 3.1 min on 4 vCPUs (Intel Xeon).", "r²SCAN+rVV10 single point with independent-particle optics, 2 runs (12 atoms, 144 k-points, spin-polarised): 3.3 min (1 k-point for the optics, 31 empty bands) and 11 min (70 empty bands, k·p interpolation between the k-points) on 16 vCPUs (Intel Xeon).", "Together these used 7.1 vCPU-hours."]}}